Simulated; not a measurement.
{"formula": "CuNb3O8", "space_group": "P2_1/c", "property": "relaxed structure and ground state", "method": {"name": "HSEsol", "program": "dft", "in_general": "The crystal is relaxed with density functional theory in a plane-wave PAW code, using HSEsol, a hybrid of PBEsol with a quarter of exact exchange at short range, with spin. DFT starts from a learned potential's guess (PET-MAD or PET-OMat) where that lies near the starting structure, and from the starting structure too where the guess goes far. A few collinear magnetic orders are tried wherever a moment survives, and the relaxation keeps the starting symmetry unless such an order lowers it. All this is at 0 K, for perfectly ordered crystals, without zero-point energy, spin–orbit coupling, a Hubbard U or long-range dispersion forces. Here r²SCAN relaxes each crystal first and searches its magnetic orders. HSEsol then relaxes it again on a coarser k-mesh, and its energy is corrected to the usual mesh by the change that r²SCAN shows between the two. In HSE06, where we tested it, that leaves an error of about 2 meV per atom in an insulator, and up to 20 in a metal. Where both functionals give a crystal no moments and a gap of over 0.15 eV, and r²SCAN shows that the coarser mesh displaces its structure, that is corrected in the same way.", "caveats": ["HSEsol keeps HSE06's screening length, which HSE06's authors chose partly by its agreement with 13 solids' measured band gaps, and this crystal may have been among them."]}, "structure": {"cell": {"a": 7.479, "b": 5.007, "c": 15.264, "beta": 107.29}, "sites": [["Cu", "4e", 0.2293, 0.2428, 0.0759], ["Nb", "4e", 0.0156, 0.7418, 0.1652], ["Nb", "4e", 0.2514, 0.7459, 0.4235], ["Nb", "4e", 0.4937, 0.237, 0.3323], ["O", "4e", -0.0019, 0.0636, 0.0994], ["O", "4e", 0.084, 0.5842, 0.7841], ["O", "4e", 0.1464, 0.0671, 0.4496], ["O", "4e", 0.2351, 0.6082, 0.1556], ["O", "4e", 0.2793, 0.0806, 0.8452], ["O", "4e", 0.3538, 0.61, 0.5385], ["O", "4e", 0.4201, 0.0688, 0.2199], ["O", "4e", 0.4564, 0.5747, 0.8981]], "relaxed_in": "HSEsol", "starting_structure": "a calculated one from the Materials Project", "before_relaxation": {"space_group": "P2_1/c", "cell": {"a": 7.662, "b": 5.101, "c": 15.563, "beta": 107.17}, "sites": [["Cu", "4e", 0.2339, 0.2418, 0.0778], ["Nb", "4e", 0.0171, 0.7404, 0.1649], ["Nb", "4e", 0.2486, 0.7458, 0.4241], ["Nb", "4e", 0.492, 0.2355, 0.3327], ["O", "4e", 0.0027, 0.067, 0.0993], ["O", "4e", 0.0844, 0.585, 0.784], ["O", "4e", 0.1484, 0.0722, 0.4522], ["O", "4e", 0.2338, 0.5978, 0.1534], ["O", "4e", 0.2803, 0.0804, 0.8453], ["O", "4e", 0.348, 0.5996, 0.5389], ["O", "4e", 0.4165, 0.0695, 0.2192], ["O", "4e", 0.4578, 0.5749, 0.9]]}}, "values": {"volume_Å3_per_atom": 11.37, "density_g_per_cm3": 5.72, "formation_energy_eV_per_atom": -2.496, "band_gap_eV": 1.96, "least_direct_gap_eV": 2.05, "magnetic_order": "none"}, "notes_on_the_results": {"notes": ["Relaxed CuNb₃O₈: space group P2_1/c, 48 atoms in the primitive cell, 11.37 Å³ per atom, 5.72 g/cm³", "Neighbours: Cu has 6 O at 2.07 to 2.44 Å [CuO₆ octahedron, uneven bonds, angles 73 to 109°]. Nb1 has 6 O (5 at 1.82 to 2.04 and 1 at 2.34 Å) [NbO₆ octahedron, uneven bonds, angles 74 to 104°]. Nb2 and Nb3 have 6 O at 1.83 to 2.29 Å [NbO₆ octahedron, uneven bonds, angles 74 to 107°]. O1 and O3 have 2 Nb at 1.88 to 2.01 Å and 1 Cu at 2.07 Å. O2 and O5 have 3 Nb (2 at 1.91 to 2.07 and 1 at 2.29 to 2.34 Å, the nearest two 132 to 134° apart). O4 and O6 have 2 Nb (1 at 1.82 to 1.83 and 1 at 2.08 to 2.11 Å) and 1 Cu at 2.15 to 2.19 Å. O7 and O8 have 2 Nb at 1.84 to 2.03 Å (134 to 138° apart) and 1 Cu at 2.40 to 2.44 Å. The shortest Nb–Nb distance is 3.22 Å and Cu–Nb 3.26 Å.", "Formation energy: −2.496 eV per atom, from fcc Cu (space group Fm-3m), bcc Nb (space group Im-3m) and O₂ molecules.", "Magnetism: no moments. No lower state with moments came from a search in r²SCAN, or from a start with high spins in HSEsol.", "r²SCAN had relaxed the crystal to 11.56 Å³ per atom.", "Band gap (HSEsol): 1.96 eV, indirect, from the zone-boundary point k = (0.5, 0.5, −0.5) to a point near k = (0, 0.3, 0). The least direct gap is 2.05 eV, at a point near k = (0, 0.33, 0). On this structure r²SCAN's gap is 0.91 eV, and its least direct gap is 0.98 eV. Here k is in the reciprocal axes of the conventional cell."]}, "run_times": {"this_calculation": ["The learned potential PET-MAD, first guess at the structure, which DFT may not use (48 atoms): 20 s on 4 vCPUs (Intel Xeon).", "r²SCAN single point, 5 runs (48 atoms): from 10 s (24 k-points, light settings) to 37 s (96 k-points) on 16 vCPUs, summing to 2.0 min.", "r²SCAN single point (48 atoms, 18 k-points): 17 s on 4 vCPUs (AMD EPYC).", "r²SCAN relaxation (48 atoms, 36 k-points, 7 steps): 29 s on 16 vCPUs (AMD EPYC).", "HSEsol single point, 4 runs (48 atoms, 18 k-points): from 2.5 min to 9.4 min on 32 vCPUs, summing to 24 min.", "PBEsol+U single point (48 atoms, 6 k-points, spin-polarised): 45 s on 4 vCPUs (Intel Xeon).", "HSEsol relaxation (48 atoms, 18 k-points, 10 steps): 19 min on 32 vCPUs (AMD EPYC).", "r²SCAN single point with band energies, 2 runs (48 atoms, 48 k-points): 35 s (bands at 33 k-points) and 58 s (bands at 102 k-points) on 16 vCPUs (Intel Xeon).", "HSEsol single point with band energies (48 atoms, 32 k-points, bands at 2 k-points): 13 min on 32 vCPUs (AMD EPYC).", "Together these used 31 vCPU-hours."]}}